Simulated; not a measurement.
{"formula": "BaPd3Au2", "space_group": "P6/mmm", "property": "optical response and colour of a metal", "method": {"name": "r²SCAN", "program": "dft", "known_error": "In our tests on 21 metals, its reflectance near 633 nm missed the measured one by 4 percentage points in the median, but by 19 to 28 in copper, TiN and AuAl₂, and in an earlier test by 38 in VN."}, "notes": ["The spectrum is that of independent particles, without local fields or spin–orbit coupling. The free electrons' damping isn't calculated, but taken as 0.1 eV. The transitions between bands are smeared by 0.1 eV, and their lifetimes, which would smooth peaks and dips, are left out.", "A reflectance is a flat surface's at normal incidence, and the colour is that of its mirror reflection in daylight. They and ε are means over polarisations. The film is free-standing and has that mean ε, and the sunlight is AM1.5G. The sphere is far smaller than the wavelength, and a value for a range is a mean over photon energy. The dip is the lowest clear local minimum from 390 to 750 nm, and its place is only rough.", "r²SCAN puts the filled d bands of Au too high, so any transitions from them begin too low, in a true metal by some tenths of an eV.", "The lowest plasmon is taken as the first energy at which ε₁ rises through zero with an ε₂ under 2, or under 5 if that zero is sharp. The strongest peak of energy loss can lie far higher."], "values": {"unscreened_plasma_energy_of_free_electrons_eV": 3.8, "least_unscreened_plasma_energy_over_polarisations_eV": 2.91, "polarisation_of_plasmon_and_onset": "along c", "lowest_plasmon_eV": 4.98, "interband_onset_eV": null, "width_of_clear_window_above_plasmon_eV": 0.0, "reflectance_percent": {"450 nm": 55, "550 nm": 50, "633 nm": 53, "650 nm": 53}, "permittivity_at_633_nm": {"ε1": 3.1, "ε2": 20}, "dip_in_reflectance": {"wavelength_nm": 540, "reflectance_percent": 50}, "interband_ε2": {"0.5 eV": 11, "0.75 eV": 16, "1 eV": 20, "1.25 eV": 23, "1.5 eV": 21, "2 eV": 20, "3 eV": 11, "5 eV": 5.3}, "colour_CIELAB": {"L*": 77, "a*": 3, "b*": -2, "C*": 3}, "sunlight_absorbed_by_an_opaque_piece_percent": 47, "daylight_through_a_10_nm_film_percent": 26, "width_of_hyperbolic_range_eV": 0.0, "absorption_of_a_small_sphere_in_water_um2_per_um3": {"400 to 700 nm": 16, "700 to 1350 nm": 4.5}, "mean_interband_ε2_from_800_to_2500_nm": 18}, "structure": {"cell": {"a": 5.671, "c": 4.42}, "sites": [["Ba", "1a", 0, 0, 0], ["Pd", "3g", 0.5, 0, 0.5], ["Au", "2c", "1/3", "2/3", 0]], "relaxed_in": "r²SCAN", "starting_structure": "a calculated one from the Open Quantum Materials Database"}, "ground_state": {"method": "r²SCAN", "program": "dft", "energy_above_hull_meV_per_atom": 0, "magnetic_order": "none"}, "notes_on_the_results": {"notes": ["The free electrons' plasma energy is 3.80 eV (2.9 across c and 5.1 along c). The plasmon is given for light polarised along c, where the crystal conducts best. With the transitions between bands, the lowest plasmon lies at 4.98 eV, where that polarisation's ε₁ rises through zero and ε₂, with the free electrons' part, is 3.3. With such a loss a zero counts only if its width is under a fifth of its energy, and this one's width is 0.99 eV. By axis, the lowest plasmons are: none under 8 eV (a zero at 0.64 eV is too damped) across c and 4.98 eV along c.", "Up to 8 eV, the mean ε₂ of the transitions between bands has a local peak of 23 at 1.2 eV. For light polarised along c, the ε₂ of the transitions between bands is already over 1 at 0.3 eV, the lowest energy that is looked at, so no onset is given. It is over 1 at the plasmon, so no clear window, in which it would stay under 1, opens there.", "At 633 nm, by axis, ε is 8.1 + 21i across c and −6.9 + 18i along c. Depending on the polarisation, it reflects 50% across c and 60% along c, a contrast of 11 points by the unrounded values.", "Between 0.5 and 5 eV, a small sphere of it in water absorbs with its most prominent peak at 4.68 eV, where its cross-section for each volume is 78 μm² per μm³ and ε is −1.4 + 3.6i for the polarisation that absorbs most. The sphere's plasmon needs ε₁ near −3.5 and a small ε₂.", "From 0.65 eV to 2.78 eV, ε₁ is negative for one polarisation and positive for another, and that is the widest of several such stretches. But to count as hyperbolic it has to be larger in size than ε₂ in both, and no such range is 0.05 eV wide. Within that stretch it comes nearest at 1.28 eV, where ε is 16 + 19i across c and −16 + 30i along c."]}, "run_times": {"this_property": ["r²SCAN single point with independent-particle optics (6 atoms, 640 k-points, 56 empty bands): 18 min on 4 vCPUs (AMD EPYC)."]}}